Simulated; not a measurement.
{"material": "LaScO₃/AgTaO₃ on KNbO₃(001)", "family": "junctions of perovskite oxides", "design": {"substrate": "KNbO3", "face": "001", "first": "LaScO3", "second": "AgTaO3"}, "junction": "LaScO₃/AgTaO₃ on KNbO₃(001)", "structure": "perovskite", "substrate": "KNbO₃", "face": "(001)", "method": {"program": "dft", "version": "0.2.0 for most permittivities and relaxations of superlattices", "settings": "PAW at 520 eV. Each layer is relaxed in r²SCAN as a strained bulk crystal. Its band edges are those of a dielectric-dependent hybrid, which is PBE0 with its share of exact exchange set once to the inverse of the layer's electronic permittivity in r²SCAN. r²SCAN adds the shifts from a finer k-mesh and from spin–orbit coupling. The potentials at the atoms of an r²SCAN superlattice line up the two layers, whose middles are held while the interfaces relax, and the barriers are the mean of its two interfaces'."}, "check_against_measurements": {"summary": "The barrier for holes was compared with five measured junctions (Schafranek et al., 2011; Treske et al., 2015; Baniecki et al., 2017; Kim et al., 2019; Hoffmann et al., 2026), which are too few for a verdict. Two of the five are photoemission values that their authors think 0.3 and 0.4 eV too small, and two more junctions were left out since laboratories disagree. Its mean error was 0.58 eV in a value, more than the measured values' mean size of 0.34 eV, and 0.43 eV in a change between two junctions, which beats predicting no change (0.73 eV) only through one of the five. Two barriers calculated as 1.1 eV were measured as 0.16 and 0.30 eV, and one calculated as −0.54 eV as 0.15 eV. HSE06, which hadn't been chosen beforehand, did better on the same five, with 0.37 eV in a value and 0.16 eV in a change. The barrier for electrons did worse than predicting no change, with a mean error of 1.2 eV on six junctions, whose values were derived from valence offsets and gaps, or from tunnelling fits that their authors call underestimates (Kim et al., 2017 and 2019; Cho et al., 2021). Alloys and the gaps are unchecked.", "properties": {"barrier for holes": {"bar": "missed, with too few cases, an error in a change of 0.43 eV, against a bar of 0.35 and 0.73 for predicting no change, and an error in a value of 0.58 eV, against a bar of 0.17", "least_change_taken_as_resolved": "0.75 eV"}}, "failed": {"barrier for electrons": "an error in a change of 0.83 eV, against a bar of 0.13 and 0.27 for predicting no change"}}, "warnings": "An alloy is one small ordered cell, the interfaces are undoped, and the atoms don't vibrate. Whether a layer could be grown, or would relax its strain, separate or take another structure, is untested. Each bulk layer keeps a centre of inversion, so a ferroelectric is calculated unpolarised. The superlattice's free planes can polarise. In five junctions with a titanate, barring their moves in the plane changed the r²SCAN line-up by up to 0.05 eV. Relaxed in the DFT code's r²SCAN, eleven alloys' lattice constants lay from 0.1% below to 0.8% above the interpolated ones, so an alloy's strains can be out by that much. Two B cations in equal amounts are in rock-salt order, whose gap may be far from a random alloy's. The layers share an AO plane at one interface and a BO₂ plane at the other, and the barriers are the mean of the two. Those planes leave no charge even where the cations' valences differ, so any electron gas is left out.", "definitions": "The barrier for electrons is the second layer's conduction edge less the first's, and that for holes is the first's valence edge less the second's. Of the four methods, the last is the result, and the only one that the check against measurements speaks of. The substrate only sets the lattice in the plane. Strain is positive under tension, against a lattice that in an alloy is interpolated linearly between calculated ones.", "barriers_from_the_first_layer_into_the_second_eV": {"r²SCAN": {"electrons": -1.884, "holes": -0.354}, "HSE06": {"electrons": -2.227, "holes": -0.294}, "dielectric-dependent hybrid": {"electrons": -2.302, "holes": -0.567}, "that hybrid with spin–orbit coupling": {"electrons": -2.326, "holes": -0.647}}, "calculated_alignment": "straddling (type I)", "layers": [{"material": "LaScO₃", "is_an_ordered_model_of_an_alloy": false, "strains_along_the_cell_vectors_in_the_plane_percent": [-1.41, -1.41], "principal_strains_in_the_plane_percent": [-1.41, -1.41], "strain_along_the_growth_percent": 1.09, "mean_bonds_A": {"Sc–O": 2.091}, "mean_B_O_B_angles_degrees": {"in the plane": 148.7, "across the plane": 149.5}, "electronic_permittivity_r2scan": 4.65, "share_of_exact_exchange": 0.215, "orbitals_of_the_edges_r2scan": {"valence": {"O 2p": 0.959, "La 5p": 0.011, "La 5d": 0.019, "La 4f": 0.006}, "conduction": {"O 2p": 0.025, "Sc 3d": 0.631, "La 5d": 0.106, "La 4f": 0.237}}, "gap_eV": {"r²SCAN": 4.476, "HSE06": 5.811, "dielectric-dependent hybrid": 6.198, "that hybrid with spin–orbit coupling": 6.197}, "structure_before_relaxing_A": {"symbols": ["O", "O", "O", "O", "O", "O", "O", "O", "O", "O", "O", "O", "Sc", "Sc", "Sc", "Sc", "La", "La", "La", "La"], "cell": [[5.652, 0.0, 0.0], [0.0, 5.652, 0.0], [0.0, 0.0, 8.176511]], "positions": [[1.2717, 1.5543, -0.20443], [4.0977, 1.2717, 0.20443], [1.5543, 4.3803, -0.20443], [4.3803, 4.0977, 0.20443], [0.282576, 0.0, 2.044128], [2.543424, 2.826, 2.044128], [1.2717, 1.5543, 4.292686], [4.0977, 1.2717, 3.883826], [1.5543, 4.3803, 4.292686], [4.3803, 4.0977, 3.883826], [-0.282576, 0.0, 6.132384], [3.108576, 2.826, 6.132384], [0.0, 0.0, 0.0], [2.826, 2.826, 0.0], [0.0, 0.0, 4.088256], [2.826, 2.826, 4.088256], [2.826, 0.0, 2.044128], [0.0, 2.826, 2.044128], [2.826, 0.0, 6.132384], [0.0, 2.826, 6.132384]]}, "structure_after_relaxing_A": {"symbols": ["O", "O", "O", "O", "O", "O", "O", "O", "O", "O", "O", "O", "Sc", "Sc", "Sc", "Sc", "La", "La", "La", "La"], "cell": [[5.652, 0.0, 0.0], [0.0, 5.652, 0.0], [0.0, 0.0, 8.195259]], "positions": [[1.158103, 1.67205, 7.769536], [3.984103, 1.15395, 0.425723], [1.667897, 4.49805, 7.769536], [4.493897, 3.97995, 0.425723], [0.537649, 0.154077, 2.048815], [2.288351, 2.980077, 2.048815], [1.158103, 1.67205, 4.523353], [3.984103, 1.15395, 3.671907], [1.667897, 4.49805, 4.523353], [4.493897, 3.97995, 3.671907], [5.114351, -0.154077, 6.146444], [3.363649, 2.671923, 6.146444], [-0.0, 0.0, -0.0], [2.826, 2.826, -0.0], [0.0, 0.0, 4.09763], [2.826, 2.826, 4.09763], [2.88535, -0.21777, 2.048815], [-0.05935, 2.60823, 2.048815], [2.76665, 0.21777, 6.146444], [0.05935, 3.04377, 6.146444]]}}, {"material": "AgTaO₃", "is_an_ordered_model_of_an_alloy": false, "strains_along_the_cell_vectors_in_the_plane_percent": [1.76, 1.76], "principal_strains_in_the_plane_percent": [1.76, 1.76], "strain_along_the_growth_percent": -0.97, "mean_bonds_A": {"Ta–O": 2.002}, "mean_B_O_B_angles_degrees": {"in the plane": 166.0, "across the plane": 158.9}, "electronic_permittivity_r2scan": 5.93, "share_of_exact_exchange": 0.169, "orbitals_of_the_edges_r2scan": {"valence": {"O 2p": 0.608, "Ag 4d": 0.392}, "conduction": {"Ta 5d": 0.999}}, "gap_eV": {"r²SCAN": 2.237, "HSE06": 3.291, "dielectric-dependent hybrid": 3.328, "that hybrid with spin–orbit coupling": 3.225}, "structure_before_relaxing_A": {"symbols": ["O", "O", "O", "O", "O", "O", "O", "O", "O", "O", "O", "O", "Ta", "Ta", "Ta", "Ta", "Ag", "Ag", "Ag", "Ag"], "cell": [[5.652, 0.0, 0.0], [0.0, 5.652, 0.0], [0.0, 0.0, 7.772006]], "positions": [[1.2717, 1.5543, -0.194314], [4.0977, 1.2717, 0.194314], [1.5543, 4.3803, -0.194314], [4.3803, 4.0977, 0.194314], [0.28258, 0.0, 1.943002], [2.54342, 2.826, 1.943002], [1.2717, 1.5543, 4.080317], [4.0977, 1.2717, 3.691689], [1.5543, 4.3803, 4.080317], [4.3803, 4.0977, 3.691689], [-0.28258, 0.0, 5.829005], [3.10858, 2.826, 5.829005], [0.0, 0.0, 0.0], [2.826, 2.826, 0.0], [0.0, 0.0, 3.886003], [2.826, 2.826, 3.886003], [2.826, 0.0, 1.943002], [0.0, 2.826, 1.943002], [2.826, 0.0, 5.829005], [0.0, 2.826, 5.829005]]}, "structure_after_relaxing_A": {"symbols": ["O", "O", "O", "O", "O", "O", "O", "O", "O", "O", "O", "O", "Ta", "Ta", "Ta", "Ta", "Ag", "Ag", "Ag", "Ag"], "cell": [[5.652, 0.0, 0.0], [0.0, 5.652, 0.0], [0.0, 0.0, 7.778109]], "positions": [[1.412521, 1.413412, 7.532223], [4.238521, 1.412588, 0.245887], [1.413479, 4.239412, 7.532223], [4.239479, 4.238588, 0.245887], [0.361447, 0.000245, 1.944527], [2.464553, 2.826245, 1.944527], [1.412521, 1.413412, 4.134941], [4.238521, 1.412588, 3.643168], [1.413479, 4.239412, 4.134941], [4.239479, 4.238588, 3.643168], [5.290553, -0.000245, 5.833582], [3.187447, 2.825755, 5.833582], [0.0, 0.0, -0.0], [2.826, 2.826, -0.0], [0.0, 0.0, 3.889055], [2.826, 2.826, 3.889055], [2.845506, 0.000226, 1.944527], [-0.019506, 2.826226, 1.944527], [2.806494, -0.000226, 5.833582], [0.019506, 2.825774, 5.833582]]}}], "superlattice": {"thicknesses_A": {"AgTaO₃": 21.4, "LaScO₃": 26.6}, "atoms_held": [1, 3, 6, 8, 11, 14, 17, 20, 23, 26, 29, 31, 34, 36, 39, 42, 45, 48, 51, 53, 56, 59, 63, 66, 70, 73, 76, 79, 82, 85, 89, 92, 95, 98, 102, 105, 108, 111, 115, 118], "structure_before_relaxing_A": {"symbols": ["O", "O", "O", "O", "O", "O", "O", "O", "O", "O", "O", "O", "O", "O", "O", "O", "O", "O", "O", "O", "O", "O", "O", "O", "O", "O", "O", "O", "O", "O", "O", "O", "O", "Ta", "Ta", "Ta", "Ta", "Ta", "Ta", "Ta", "Ta", "Ta", "Ta", "Ta", "Ag", "Ag", "Ag", "Ag", "Ag", "Ag", "Ag", "Ag", "Ag", "Ag", "Ag", "O", "O", "O", "O", "O", "O", "O", "O", "O", "O", "O", "O", "O", "O", "O", "O", "O", "O", "O", "O", "O", "O", "O", "O", "O", "O", "O", "O", "O", "O", "O", "O", "O", "O", "O", "O", "O", "O", "O", "Sc", "Sc", "Sc", "Sc", "Sc", "Sc", "Sc", "Sc", "Sc", "Sc", "Sc", "Sc", "Sc", "La", "La", "La", "La", "La", "La", "La", "La", "La", "La", "La", "La", "La"], "cell": [[5.652, 0.0, 0.0], [0.0, 5.652, 0.0], [0.0, 0.0, 48.024391]], "positions": [[1.412521, 1.413412, 47.778505], [1.412521, 1.413412, 7.532223], [1.412521, 1.413412, 15.310332], [4.238521, 1.412588, 8.023996], [4.238521, 1.412588, 15.802105], [1.413479, 4.239412, 47.778505], [1.413479, 4.239412, 7.532223], [1.413479, 4.239412, 15.310332], [4.239479, 4.238588, 8.023996], [4.239479, 4.238588, 15.802105], [0.361447, 0.000245, 1.944527], [0.361447, 0.000245, 9.722636], [0.361447, 0.000245, 17.500745], [2.464553, 2.826245, 1.944527], [2.464553, 2.826245, 9.722636], [2.464553, 2.826245, 17.500745], [1.412521, 1.413412, 4.134941], [1.412521, 1.413412, 11.91305], [1.412521, 1.413412, 19.691159], [4.238521, 1.412588, 3.643168], [4.238521, 1.412588, 11.421277], [4.238521, 1.412588, 19.199386], [1.413479, 4.239412, 4.134941], [1.413479, 4.239412, 11.91305], [1.413479, 4.239412, 19.691159], [4.239479, 4.238588, 3.643168], [4.239479, 4.238588, 11.421277], [4.239479, 4.238588, 19.199386], [5.290553, 5.651755, 5.833582], [5.290553, 5.651755, 13.611691], [3.187447, 2.825755, 5.833582], [3.187447, 2.825755, 13.611691], [3.187447, 2.825755, 21.3898], [-0.0, -0.0, -0.0], [-0.0, -0.0, 7.778109], [-0.0, -0.0, 15.556218], [2.826, 2.826, 7.778109], [2.826, 2.826, 15.556218], [-0.0, -0.0, 3.889055], [-0.0, -0.0, 11.667164], [-0.0, -0.0, 19.445273], [2.826, 2.826, 3.889055], [2.826, 2.826, 11.667164], [2.826, 2.826, 19.445273], [2.845506, 0.000226, 1.944527], [2.845506, 0.000226, 9.722636], [2.845506, 0.000226, 17.500745], [5.632494, 2.826226, 1.944527], [5.632494, 2.826226, 9.722636], [5.632494, 2.826226, 17.500745], [2.806494, 5.651774, 5.833582], [2.806494, 5.651774, 13.611691], [0.019506, 2.825774, 5.833582], [0.019506, 2.825774, 13.611691], [0.019506, 2.825774, 21.3898], [1.158103, 1.67205, 23.012891], [1.158103, 1.67205, 31.20815], [1.158103, 1.67205, 39.403409], [3.984103, 1.15395, 23.864337], [3.984103, 1.15395, 32.059596], [3.984103, 1.15395, 40.254855], [3.984103, 1.15395, 0.425723], [1.667897, 4.49805, 23.012891], [1.667897, 4.49805, 31.20815], [1.667897, 4.49805, 39.403409], [4.493897, 3.97995, 23.864337], [4.493897, 3.97995, 32.059596], [4.493897, 3.97995, 40.254855], [4.493897, 3.97995, 0.425723], [0.537649, 0.154077, 25.487429], [0.537649, 0.154077, 33.682688], [0.537649, 0.154077, 41.877947], [2.288351, 2.980077, 25.487429], [2.288351, 2.980077, 33.682688], [2.288351, 2.980077, 41.877947], [1.158103, 1.67205, 27.961967], [1.158103, 1.67205, 36.157226], [1.158103, 1.67205, 44.352485], [3.984103, 1.15395, 27.110521], [3.984103, 1.15395, 35.30578], [3.984103, 1.15395, 43.501039], [1.667897, 4.49805, 27.961967], [1.667897, 4.49805, 36.157226], [1.667897, 4.49805, 44.352485], [4.493897, 3.97995, 27.110521], [4.493897, 3.97995, 35.30578], [4.493897, 3.97995, 43.501039], [5.114351, 5.497923, 21.389799], [5.114351, 5.497923, 29.585058], [5.114351, 5.497923, 37.780317], [5.114351, 5.497923, 45.975576], [3.363649, 2.671923, 29.585058], [3.363649, 2.671923, 37.780317], [3.363649, 2.671923, 45.975576], [-0.0, -0.0, 23.438614], [-0.0, -0.0, 31.633873], [-0.0, -0.0, 39.829132], [2.826, 2.826, 23.438614], [2.826, 2.826, 31.633873], [2.826, 2.826, 39.829132], [2.826, 2.826, -0.0], [-0.0, -0.0, 27.536244], [-0.0, -0.0, 35.731503], [-0.0, -0.0, 43.926762], [2.826, 2.826, 27.536244], [2.826, 2.826, 35.731503], [2.826, 2.826, 43.926762], [2.88535, 5.43423, 25.487429], [2.88535, 5.43423, 33.682688], [2.88535, 5.43423, 41.877947], [5.59265, 2.60823, 25.487429], [5.59265, 2.60823, 33.682688], [5.59265, 2.60823, 41.877947], [2.76665, 0.21777, 21.389799], [2.76665, 0.21777, 29.585058], [2.76665, 0.21777, 37.780317], [2.76665, 0.21777, 45.975576], [0.05935, 3.04377, 29.585058], [0.05935, 3.04377, 37.780317], [0.05935, 3.04377, 45.975576]]}, "structure_after_relaxing_A": {"symbols": ["O", "O", "O", "O", "O", "O", "O", "O", "O", "O", "O", "O", "O", "O", "O", "O", "O", "O", "O", "O", "O", "O", "O", "O", "O", "O", "O", "O", "O", "O", "O", "O", "O", "Ta", "Ta", "Ta", "Ta", "Ta", "Ta", "Ta", "Ta", "Ta", "Ta", "Ta", "Ag", "Ag", "Ag", "Ag", "Ag", "Ag", "Ag", "Ag", "Ag", "Ag", "Ag", "O", "O", "O", "O", "O", "O", "O", "O", "O", "O", "O", "O", "O", "O", "O", "O", "O", "O", "O", "O", "O", "O", "O", "O", "O", "O", "O", "O", "O", "O", "O", "O", "O", "O", "O", "O", "O", "O", "O", "Sc", "Sc", "Sc", "Sc", "Sc", "Sc", "Sc", "Sc", "Sc", "Sc", "Sc", "Sc", "Sc", "La", "La", "La", "La", "La", "La", "La", "La", "La", "La", "La", "La", "La"], "cell": [[5.652, 0.0, 0.0], [0.0, 5.652, 0.0], [0.0, 0.0, 48.024391]], "positions": [[1.214177, 1.449013, 47.515588], [1.412521, 1.413412, 7.532223], [1.456923, 1.35386, 15.281719], [4.238521, 1.412588, 8.023996], [4.286689, 1.449717, 15.804381], [1.521379, 4.377888, 47.497998], [1.413479, 4.239412, 7.532223], [1.364514, 4.180091, 15.317788], [4.239479, 4.238588, 8.023996], [4.188606, 4.271297, 15.81234], [0.422104, 0.025859, 1.927132], [0.361447, 0.000245, 9.722636], [0.368789, 0.02135, 17.492992], [2.398001, 2.856179, 2.00062], [2.464553, 2.826245, 9.722636], [2.435524, 2.767577, 17.495275], [1.448967, 1.380512, 4.169522], [1.412521, 1.413412, 11.91305], [1.33213, 1.463541, 19.768788], [4.293588, 1.477679, 3.624134], [4.238521, 1.412588, 11.421277], [4.087756, 1.221448, 19.257159], [1.373303, 4.240677, 4.176567], [1.413479, 4.239412, 11.91305], [1.607263, 4.391881, 19.715394], [4.213055, 4.300356, 3.623585], [4.239479, 4.238588, 11.421277], [4.370195, 4.093954, 19.107296], [5.275549, 5.671742, 5.833691], [5.290553, 5.651755, 13.611691], [3.200516, 2.843017, 5.847224], [3.187447, 2.825755, 13.611691], [3.236699, 2.781112, 21.320637], [-0.00974, -0.028715, 0.045623], [0.0, 0.0, 7.778109], [-0.008306, -0.129692, 15.552533], [2.826, 2.826, 7.778109], [2.826871, 2.692634, 15.548528], [-0.112772, 0.027382, 3.899141], [0.0, 0.0, 11.667164], [-0.010035, 0.09679, 19.448567], [2.689868, 2.846892, 3.888629], [2.826, 2.826, 11.667164], [2.864876, 2.958256, 19.431175], [2.835089, -0.014724, 1.942439], [2.845506, 0.000226, 9.722636], [2.817957, -0.019919, 17.438578], [5.613615, 2.806831, 1.943542], [5.632494, 2.826226, 9.722636], [5.662725, 2.786019, 17.481078], [2.779571, 5.654967, 5.839613], [2.806494, 5.651774, 13.611691], [-0.025018, 2.837118, 5.851566], [0.019506, 2.825774, 13.611691], [-0.018058, 2.937254, 21.67595], [1.235131, 1.623689, 23.042567], [1.158103, 1.67205, 31.20815], [1.153724, 1.668961, 39.411006], [3.992371, 1.150368, 23.746364], [3.984103, 1.15395, 32.059596], [3.98153, 1.142429, 40.259124], [4.051231, 1.057715, 0.129389], [1.809801, 4.617204, 23.199836], [1.667897, 4.49805, 31.20815], [1.671495, 4.495112, 39.409306], [4.462793, 4.035395, 23.97122], [4.493897, 3.97995, 32.059596], [4.496777, 3.968691, 40.260731], [4.563643, 3.966906, 0.117493], [0.518256, 0.168796, 25.493344], [0.537649, 0.154077, 33.682688], [0.528465, 0.134135, 41.873798], [2.300682, 2.943775, 25.494636], [2.288351, 2.980077, 33.682688], [2.296078, 2.963136, 41.87171], [1.172789, 1.66687, 27.975233], [1.158103, 1.67205, 36.157226], [1.145538, 1.649331, 44.31261], [4.000081, 1.16402, 27.116735], [3.984103, 1.15395, 35.30578], [3.970321, 1.106682, 43.530997], [1.675676, 4.498815, 27.95392], [1.667897, 4.49805, 36.157226], [1.678937, 4.482254, 44.31201], [4.507342, 3.975764, 27.12603], [4.493897, 3.97995, 35.30578], [4.513361, 3.935341, 43.54293], [5.252197, 5.456281, 21.325002], [5.117025, 5.498935, 29.589683], [5.114351, 5.497923, 37.780317], [5.18656, 5.511111, 45.993754], [3.367025, 2.673149, 29.592016], [3.363649, 2.671923, 37.780317], [3.302578, 2.659097, 45.959446], [0.040502, -0.037722, 23.457751], [0.0, 0.0, 31.633873], [-0.003225, -0.008119, 39.8226], [2.815817, 2.854028, 23.463059], [2.826, 2.826, 31.633873], [2.828503, 2.817744, 39.82431], [2.841258, 2.82225, 0.024547], [0.003858, 0.002523, 27.539072], [0.0, 0.0, 35.731503], [0.014895, -0.030328, 43.909821], [2.836243, 2.82772, 27.540368], [2.826, 2.826, 35.731503], [2.813972, 2.796555, 43.921253], [2.893151, 5.446792, 25.47816], [2.88535, 5.43423, 33.682688], [2.880064, 5.414851, 41.875995], [5.600432, 2.610021, 25.484949], [5.59265, 2.60823, 33.682688], [5.598383, 2.589941, 41.87716], [2.793649, 0.24663, 21.567488], [2.767906, 0.218838, 29.581213], [2.76665, 0.21777, 37.780317], [2.788634, 0.170934, 45.950814], [0.060778, 3.044067, 29.57838], [0.05935, 3.04377, 37.780317], [0.019849, 2.980806, 45.954271]]}}, "run_times": ["r²SCAN relaxation of a strained layer in the DFT code, 4 runs (20 atoms): 39 to 62 s each on 16 vCPUs (AMD EPYC, Intel Xeon).", "r²SCAN bands and permittivity of a strained layer in the DFT code, 2 runs (20 atoms): 66 to 100 s each on 16 vCPUs (AMD EPYC, Intel Xeon).", "r²SCAN, HSE06, dielectric-dependent hybrid and spin–orbit levels of a strained layer in the DFT code, 2 runs (20 atoms): 127 to 157 s each on 16 vCPUs (AMD EPYC).", "r²SCAN relaxation of the superlattice (120 atoms): 299 s on 16 vCPUs (Intel Xeon)."]}